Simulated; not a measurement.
{"formula": "Pd2CuAu", "space_group": "R3m", "property": "Bader charges", "method": {"name": "r²SCAN, with Bader's analysis of the density", "program": "our DFT code", "known_error": "In our tests on over 100 crystals, our DFT code's and VASP's mean charges of an element differed by 0.01 e in the median, and by about 0.3 e at most, in perchlorates, where our DFT code's match a calculation with all the electrons."}, "notes": ["A Bader charge is not an oxidation state: in a salt it's usually smaller, and in an alloy it also counts how the atoms share the space.", "Our own script averages the atoms' charges, and gives any maximum of the density on a bond between two like atoms of a non-metal or metalloid to those atoms.", "Electrons between the atoms, as in an electride, count as an atom's unless the density has a maximum there.", "The values leave out spin–orbit coupling."], "caution": "The crystal's structure or ground state is in some doubt; see the notes after the results.", "structure": {"cell": {"a": 2.78, "c": 26.653}, "sites": [["Pd", "3a", 0, 0, 0], ["Pd", "3a", 0, 0, 0.1797], ["Cu", "3a", 0, 0, 0.5897], ["Au", "3a", 0, 0, 0.7568]], "relaxed_in": "r²SCAN", "starting_structure": "a calculated one from the Alexandria database"}, "values": {"mean_charges_e": {"Pd": -0.1, "Cu": 0.25, "Au": -0.05}, "mean_basin_volumes_Å3": {"Pd": 15.5, "Cu": 11.7, "Au": 16.8}}, "ground_state": {"method": "r²SCAN", "program": "our DFT code", "energy_above_hull_meV_per_atom": 56, "magnetic_order": "none"}, "notes_on_the_results": {"notes": ["The remaining notes are on the crystal's structure and ground state.", "Another structure of this formula, one from Alexandria in space group P4/mmm, lies 44 meV per atom below the crystal."]}, "run_times": {"this_property": ["Our DFT code, r²SCAN single point with Bader charges (4 atoms, 3,456 k-points): 42 s on 4 vCPUs (Intel Xeon)."]}}